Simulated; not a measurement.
{"material": "amorphous Ge₂₀Si₁₆Sb₇Se₅₇", "nominal_atomic_percent": {"Ge": 20.0, "Sb": 7.0, "Se": 57.0, "Si": 16.0}, "how_its_cells_were_made": "A learned potential (a NEP) cooled 6 melts of about 100 atoms (starting temperature 1200 K) at 0.7 K/ps, under 0.3 GPa, and another, PET-MAD, annealed them. VASP, in r²SCAN+rVV10 without spin, then relaxed each glass's atoms and volume at 0 K. The melts were cooled under a load, which was chosen to bring six trial glasses near their measured densities. So fast a quench leaves more disorder than a real glass has, and the composition may really crystallise or unmix.", "cells": 6, "density": {"method": "The volume that VASP's r²SCAN+rVV10 gave after the learned potential's quench.", "known_error": "It was about 4% under the measured density in 32 chalcogenide glasses and films.", "g_per_cm3": 4.2}, "thermal_conductivity": {"method": "Calculated by the harmonic theory of Allen and Feldman, in r²SCAN+rVV10 without spin, by our plane-wave PAW DFT code. That relaxed each cell's atoms again at its volume, to 0.003 eV/Å, and found its force constants by perturbation theory, at 300 eV and Γ. They were interpolated to 4×4×4 wavevectors, with the long-ranged forces of the Born charges. A mode's diffusivity sums its couplings to the others by the heat flux, and we gave that sum's delta function a Gaussian's standard deviation of 0.43 to 0.46 meV, which is four spacings of the lower half of the modes. The modes have Bose–Einstein statistics, and the structure is frozen at every temperature. Anharmonicity, the long free paths of sound waves, any electrons' heat and a film's interfaces are left out.", "known_error": "It usually reads low, and it failed its check on changes. For about 35 chalcogenide glasses and films at room temperature, it gave a median of about 0.75 of the measured value, and 0.6 to 1.15 for eight in ten. Most bulk selenides read about 0.7, as did Ge₂Sb₂Te₅, the best-measured film, while one laboratory's films and two Te-rich glasses mostly read high. It followed the changes among bulk Ge–Ga–Se glasses, but among like tellurides it did worse than assuming none. Other temperatures are unchecked, and many such glasses soften or crystallise below 600 K.", "numerical_tests": "In tests on about ten chalcogenide cells, another k-point moved the value at 300 K by up to 4%, and the recommended 500 eV by about 1% at most. Leaving out the Born charges' forces lowered it by 2 to 6%. VASP's force constants, with our own sum, gave 7% more in one cell. Twice the atoms moved GeSe₂'s by −1 ± 3%.", "at_300_k_w_per_m_k": 0.16, "its_standard_error_over_the_cells": 0.003, "by_cell_at_300_k_w_per_m_k": {"1": 0.156, "2": 0.166, "3": 0.158, "4": 0.149, "5": 0.171, "6": 0.16}, "thermal_diffusivity_at_300_k_mm2_per_s": 0.12, "by_temperature_w_per_m_k": {"100 K": 0.142, "150 K": 0.151, "200 K": 0.156, "250 K": 0.159, "300 K": 0.16, "400 K": 0.162, "500 K": 0.162, "600 K": 0.163}}, "minimum_thermal_conductivity": {"method": "Cahill and Pohl's formula, for comparison, with the speeds of sound from Voigt's averages of VASP's r²SCAN+rVV10 elastic constants. For those a learned potential proposed how the ions follow a strain.", "known_error": "It reads high. For about 35 chalcogenides, the value at 300 K was a median 1.3 times the measured one, and 1.1 to 2.1 for eight in ten. Such cells' Young's moduli average about 14% under the measured ones, so the speeds are probably a little low.", "longitudinal_and_transverse_speeds_km_per_s": [2.52, 1.38], "at_300_k_w_per_m_k": 0.31, "at_high_temperature_w_per_m_k": 0.31}, "thermodynamics": {"method": "Our harmonic sums over the same r²SCAN+rVV10 modes of our DFT code, at constant volume.", "known_error": "They weren't checked against measurements. They leave out anharmonicity, expansion, the glass transition and the configurational entropy.", "heat_capacity_j_per_g_k": {"100 K": 0.22, "150 K": 0.267, "200 K": 0.293, "250 K": 0.308, "300 K": 0.318, "400 K": 0.328, "500 K": 0.334, "600 K": 0.337}, "vibrational_entropy_at_300_k_j_per_k_and_mole_of_atoms": 37.8, "zero_point_energy_mev_per_atom": 32.1}, "vibrations": {"method": "Our sums over the same harmonic r²SCAN+rVV10 modes and Allen–Feldman diffusivities of our DFT code, with the cells pooled. A participation ratio is 1 where all atoms share a mode's energy equally.", "known_error": "They weren't checked against measurements. In four cells of various glasses, VASP's wavenumbers agreed within about 5 cm⁻¹ (root mean square). So small a cell describes the lowest band poorly, and overstates a localised mode's participation ratio.", "columns": ["per cent of the modes", "their mean diffusivity in mm²/s", "per cent of the conductivity at 300 K", "their mean participation ratio at Γ", "per cent of the infrared intensity at Γ, by the Born charges of every cell"], "by_wavenumber_per_cm": {"0 to 50": [12.7, 0.345, 39.4, 0.42, 1.6], "50 to 100": [24.1, 0.173, 37.1, 0.42, 5.5], "100 to 150": [17.1, 0.087, 13.0, 0.34, 6.0], "150 to 200": [12.3, 0.043, 4.5, 0.17, 11.9], "200 to 250": [13.2, 0.027, 3.0, 0.14, 10.8], "250 to 300": [4.7, 0.01, 0.4, 0.05, 7.2], "300 to 350": [1.9, 0.003, 0.0, 0.03, 3.2], "350 to 400": [4.3, 0.032, 1.0, 0.05, 24.5], "400 to 450": [6.0, 0.033, 1.3, 0.06, 21.5], "450 to 500": [3.4, 0.016, 0.3, 0.05, 7.3], "500 to 550": [0.4, 0.001, 0.0, 0.03, 0.4]}}, "dielectric_response": {"method": "Perturbation theory in r²SCAN+rVV10 by our DFT code, on one shifted k-point, with the ions' part from the harmonic modes at Γ. One soft mode can dominate that part in a cell, so these are medians over every cell.", "known_error": "These weren't checked against measurements, and defect levels in a quenched cell's gap can inflate them. In 99 chalcogenide cells the electronic constant was a median 6% above that of a method in VASP, and the static one 9%. In cells 2, 3 and 6, the program warned that the k-points may be too few for this response.", "electronic_dielectric_constant": 7.84, "static_dielectric_constant": 14.2, "mean_born_charges_e": {"Ge": 1.91, "Sb": 1.95, "Se": -1.56, "Si": 2.41}}, "run_times": ["r²SCAN+rVV10 relaxation, perturbation theory with a field and Allen–Feldman sums in our DFT code, 6 runs (98 to 102 atoms): 806 to 1,000 s each on 16 vCPUs (AMD EPYC)."]}